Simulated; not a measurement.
{"formula": "RaSr3Sn2", "space_group": "Pmc2_1", "property": "relaxed structure and formation energy", "method": {"name": "r²SCAN", "program": "dft", "known_error": "On alloys and other crystals with few anions or none in our tests, it missed measured formation enthalpies by 0.05 eV per atom and volumes by 1.5% on average."}, "notes": ["A learned potential took the relaxation's first steps, and DFT finished it. No distortion of lower symmetry was looked for, except any that an order of spins or orbitals brings, so the crystal may be unstable against one.", "The values with spin–orbit coupling rest on a further run, with no atom moved. All the others leave it out.", "The hull is built from a list of measured and predicted phases of these elements, in the same method. Most of those were relaxed by a learned potential and then loosely by DFT, which in a few left the potential's cell as it was.", "A label such as Sr1 counts that element's sites, in the structure's order.", "The formation energy is relative to bcc Ra, fcc Sr (ferromagnetic in r²SCAN, unlike the real metal; the moments lower that metal by about 8 meV per Sr atom) and grey Sn.", "Our list of phases has no other structure of this formula, so none was compared.", "Nearly all the compounds of Ra from which the hull is built are copies of like elements' compounds, so a missing competing phase is likelier than usual.", "Radium has no stable isotope, so this crystal is radioactive."], "caution": "Some of these results are doubtful; see the notes after them.", "values": {"formation_energy_eV_per_atom": -0.727, "energy_above_hull_meV_per_atom": 12, "cohesive_energy_eV_per_atom": 2.96, "band_gap_eV": 0.44, "gap_is_direct": true, "least_direct_gap_eV": 0.44, "density_g_per_cm3": 4.9, "volume_Å3_per_atom": 41.06, "magnetic_order": "none", "formation_energy_with_spin_orbit_eV_per_atom": -0.731, "band_gap_with_spin_orbit_eV": 0.42, "least_direct_gap_with_spin_orbit_eV": 0.42, "dimensions_of_bonding": 3, "is_polar": true, "nearest_neighbours_Å": {"Sr–Sn": 3.32, "Ra–Sn": 3.65}, "neighbours": {"Ra": "5 Sn (1 at 3.65, 2 at 3.79 and 2 at 4.03 Å) and 6 Sr (2 at 4.04, 2 at 4.15 and 2 at 4.22 Å)", "Sr1": "4 Sn (1 at 3.32, 2 at 3.38 and 1 at 3.42 Å), 6 Sr (2 at 3.99, 2 at 4.08 and 2 at 4.11 Å) and 2 Ra at 4.22 Å", "Sr2": "4 Sn (2 at 3.38, 1 at 3.45 and 1 at 3.49 Å), 4 Ra (2 at 4.04 and 2 at 4.15 Å) and 4 Sr (2 at 4.08, 1 at 4.12 and 1 at 4.20 Å)", "Sr3": "5 Sn (1 at 3.53, 2 at 3.82 and 2 at 3.93 Å) and 6 Sr at 3.99 to 4.20 Å", "Sn1": "8 Sr at 3.32 to 3.93 Å and 1 Ra at 3.65 Å", "Sn2": "5 Sr at 3.38 to 3.53 Å and 4 Ra (2 at 3.79 and 2 at 4.03 Å)"}, "lowest_mixture_of_other_formulas": [{"formula": "Sr2Sn", "space_group": "Pnma", "share_of_atoms": 0.5, "formation_energy_eV_per_atom": -0.753, "structure_is_from": "the Materials Project"}, {"formula": "RaSrSn", "space_group": "Pnma", "share_of_atoms": 0.5, "formation_energy_eV_per_atom": -0.725, "structure_is_by_analogy": true}], "energy_above_that_mixture_meV_per_atom": 12}, "structure": {"cell": {"a": 5.464, "b": 10.162, "c": 8.873}, "sites": [["Ra", "2a", 0, 0.0718, 0], ["Sr", "2a", 0, 0.3288, 0.3733], ["Sr", "2b", 0.5, 0.1801, 0.6698], ["Sr", "2b", 0.5, 0.429, 0.0472], ["Sn", "2a", 0, 0.3611, 0.7565], ["Sn", "2b", 0.5, 0.1492, 0.2823]], "relaxed_in": "r²SCAN", "before_relaxation": {"source": "a guess, made by putting other elements into another crystal's structure, with its cell estimated from like compounds, by learned potentials and a fit to DFT's volumes", "space_group": "Pmc2_1", "cell": {"a": 5.404, "b": 10.234, "c": 8.748}, "sites": [["Ra", "2a", 0, 0.0714, 0], ["Sr", "2a", 0, 0.3276, 0.3724], ["Sr", "2b", 0.5, 0.1804, 0.6687], ["Sr", "2b", 0.5, 0.4301, 0.0451], ["Sn", "2a", 0, 0.3622, 0.7598], ["Sn", "2b", 0.5, 0.1475, 0.2784]]}}, "notes_on_the_results": {"notes": ["With a gap as narrow as this crystal's, r²SCAN can put the wrong valley lowest, as it does in Ge.", "The relaxed crystal is itself among the listed phases, one built by analogy with a form of BaSr₃Sn₂.", "No moments survive from a start with parallel spins.", "The band gap is direct, at Γ.", "In r²SCAN, a gap as narrow as this crystal's is often half the real one, or less."]}, "run_times": {"relaxation_and_ground_state": ["The learned potential PET-MAD, first guess at the structure, which DFT may not use (12 atoms): 10 s on 4 vCPUs (Intel Xeon).", "r²SCAN single point, 2 runs (12 atoms, 24 k-points): 31 s and 2.4 min (spin-polarised) on 4 vCPUs (Intel Xeon).", "r²SCAN relaxation, 2 runs (12 atoms): 18 s (90 k-points, 2 steps) and 2.3 min (54 k-points, 8 steps) on 16 vCPUs.", "r²SCAN single point with band energies (12 atoms, 54 k-points, bands at 68 k-points): 21 s on 16 vCPUs (AMD EPYC).", "r²SCAN single point with band energies (12 atoms, 54 k-points, bands at 4 k-points): 60 s on 4 vCPUs (Intel Xeon).", "r²SCAN+SOC single point with band energies (12 atoms, 24 k-points, bands at 11 k-points): 2.0 min on 16 vCPUs (Intel Xeon).", "Together these used 95 vCPU-minutes."]}}